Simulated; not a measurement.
{"property": "how strain changes a point defect's energies", "host": "hcp Ru", "formula": "Ru", "defect": "Zn on a site of Ru", "symbol": "Zn_Ru", "method": "Plane-wave PAW DFT, in a supercell of 96 sites with 6×6×6 k-points, Methfessel–Paxton smearing of 0.2 eV and the defect's own symmetry, at 0 K and without vibrations, dispersion or spin–orbit coupling. It started on that site and was rattled and relaxed, and no other site was searched. PBEsol relaxed the atoms to 0.005 eV/Å without strain, and to 0.01 at each strain of the series. r²SCAN and RPBE each moved the atoms again, without strain. Each method has its own lattice and elastic constants, and its cutoff's middle is 390 eV in PBEsol, 450 eV in r²SCAN and 390 eV in RPBE. Each relaxed cell was searched for lower electronic states of that symmetry. A strained one starts from the unstrained structure and magnetic order, so another form may come lower under strain. Dipoles come from the stress less the perfect supercell's, averaged over the defect's own symmetry.", "known_error": "On about 4×4×4 k-points the main method (PBEsol, or RPBE in Fe, Co and Ni) missed 63 measured volumes of solutes and vacancies in elemental metals by just over 25% of their mean size on average, with every clear sign right, which narrowly fails a mark that was set beforehand. It was worst in iron and for both vacancies that were checked, whose contractions came out about twice the measured ones. No compound was checked. The series' departures from straight lines depend on the k-mesh, and are unsure.", "definitions": "Strain and stress are positive in tension. The conventional cell's a lies along x and its b in the plane of x and y, and tensors are listed as xx, yy, zz, yz, xz and xy. The elastic dipole is minus the formation energy's slope in the strain, with the atoms' chemical potentials fixed. The relaxation volume is that energy's slope in the pressure, where 1 Å³ is 6.24 meV/GPa. It's the crystal's change of volume at a fixed number of sites. An atom's listed neighbours are only its nearest, and may leave out bonds that are over about a tenth longer. Under biaxial strain the crystal is a film on the named plane with a free face, and under uniaxial stress a bar along the named direction with free sides, both by linear elasticity.", "notes": ["In this host the slopes under biaxial strain or uniaxial stress may depend on the k-mesh. In three of eight repeats on a finer k-mesh in non-cubic metals, a single defect's slope under biaxial strain or uniaxial stress moved by 12 to 17%, while its volume held."], "host_crystal": {"space_group": "P6_3/mmc", "a_b_c_Å": {"PBEsol": [2.691, 2.691, 4.247], "r²SCAN": [2.704, 2.704, 4.262], "RPBE": [2.734, 2.734, 4.312]}, "volume_per_atom_Å3": {"PBEsol": 13.32, "r²SCAN": 13.49, "RPBE": 13.96}, "bulk_modulus_GPa": {"PBEsol": 347, "r²SCAN": 338, "RPBE": 296}, "elastic_constants_in_PBEsol_GPa": {"C11": 630, "C12": 203, "C13": 189, "C33": 711, "C44": 209, "C66": 214}}, "structure_in_PBEsol": {"point_group_within_0.04_Å": "-6m2", "in_words": "One Zn has 12 Ru at 2.66 to 2.71 Å, and lies on a site of Ru, which in the perfect crystal has 12 neighbours at a mean 2.66 Å.", "nearest_atoms_Å": ["Zn 0.00 0.00 0.00", "Ru 1.35 -0.78 2.15", "Ru 1.35 -0.78 -2.15", "Ru 0.00 1.56 2.15", "Ru -1.35 -0.78 2.15", "Ru 0.00 1.56 -2.15", "Ru -1.35 -0.78 -2.15", "Ru -1.36 2.35 0.00", "Ru -2.71 0.01 0.00", "Ru 1.35 -2.35 0.00", "Ru 2.71 0.01 0.00", "Ru -1.35 -2.35 0.00", "Ru 1.36 2.35 0.00"]}, "Bader_charges_and_volumes_in_PBEsol": "Zn +0.29 e and 10.6 Å³", "elastic_dipole_eV": {"PBEsol": [-0.3, -0.3, 2.4, 0.0, 0.0, 0.0], "r²SCAN": [-0.3, -0.3, 2.6, 0.0, 0.0, 0.0], "RPBE": [0.5, 0.5, 3.1, 0.0, 0.0, 0.0]}, "relaxation_volume_Å3": {"PBEsol": 0.2, "r²SCAN": 0.3, "RPBE": 0.7}, "slopes_of_the_formation_energy": {"meV_per_%_of_biaxial_strain": {"(0 0 1)": {"PBEsol": 18, "r²SCAN": 20, "RPBE": 7}}, "meV_per_%_of_strain_under_uniaxial_stress": {"[1 0 0]": {"PBEsol": 7, "r²SCAN": 7, "RPBE": 3}}}, "agreement_of_the_methods": "Each of the defect's volumes and slopes has 3 methods. Of the 1 that aren't close to zero, they agree on every sign, and their range is a median 66% of the largest size.", "series_in_PBEsol": {"hydrostatic_pressure": {"volume_change_%": [-1.5, 0.0, 1.5], "pressure_GPa": [5.41, 0.0, -5.01], "defect": {"change_in_formation_energy_meV": [4, 0, -11], "mean_distance_from_Zn_to_its_12_nearest_Ru_Å": [2.667, 2.684, 2.7]}}, "biaxial_strain_on_(0 0 1)": {"strain_%": [-2.0, -1.0, 0.0, 1.0, 2.0], "stress_GPa": [-16.55, -7.79, 0.0, 6.87, 12.88], "volume_change_per_unit_strain": 1.47, "defect": {"change_in_formation_energy_meV": [-63, -25, 0, 10, 3], "mean_distance_from_Zn_to_its_12_nearest_Ru_Å": [2.654, 2.669, 2.684, 2.698, 2.714]}}, "uniaxial_stress_along_[1 0 0]": {"strain_%": [-1.0, 0.0, 1.0], "stress_GPa": [-5.65, 0.0, 5.15], "volume_change_per_unit_strain": 0.54, "defect": {"change_in_formation_energy_meV": [-12, 0, 2], "mean_distance_from_Zn_to_its_12_nearest_Ru_Å": [2.678, 2.684, 2.689]}}}, "run_times": ["PBEsol relaxation, in the DFT code (96 atoms): 24 s on 32 vCPUs (AMD EPYC).", "PBEsol relaxation and search for lower states of the perfect supercell, in the DFT code (96 atoms): 78 s on 32 vCPUs (AMD EPYC).", "PBEsol relaxation and search for lower states, in the DFT code (96 atoms): 233 s on 32 vCPUs (AMD EPYC).", "PBEsol relaxations and searches for lower states under strain of the perfect supercell, in the DFT code, 3 runs (96 atoms): 152 to 347 s each on 32 vCPUs (AMD EPYC).", "PBEsol relaxations and searches for lower states under strain, in the DFT code, 3 runs (96 atoms): 582 to 846 s each on 32 vCPUs (AMD EPYC).", "r²SCAN relaxation and search for lower states of the perfect supercell, in the DFT code (96 atoms): 107 s on 32 vCPUs (AMD EPYC).", "r²SCAN relaxation and search for lower states, in the DFT code (96 atoms): 372 s on 32 vCPUs (AMD EPYC).", "RPBE relaxation and search for lower states of the perfect supercell, in the DFT code (96 atoms): 71 s on 32 vCPUs (AMD EPYC).", "RPBE relaxation and search for lower states, in the DFT code (96 atoms): 243 s on 32 vCPUs (AMD EPYC)."]}